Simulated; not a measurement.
{"material": "amorphous SiO₂/largely crystalline HfO₂ with an oxide layer of 50% Al and 50% Lu", "family": "dipole layers between amorphous silica and largely crystalline hafnia", "design": {"dopant": "Al", "codopant": "Lu", "share": 50}, "added_cations_1e14_per_cm2": {"Al": 3.63, "Lu": 3.63}, "method": "Learned potentials made this structure. NEP89 quenched the two films, and PET-MAD relaxed them, and then, with every mass set to 25 u, melted the middle of the stack at 5000 K, held it at 3200 K for 4.5 ps, cooled it to 1400 K in 9 ps and then to 100 K, and relaxed it. r²SCAN at 500 eV (PAW, Γ point, dipole correction) then relaxed it for up to 12 steps, towards 0.12 eV/Å. Atoms tagged 0 stayed where the potentials put them, and those tagged 2 moved as one body. The undoped stacks' and crystalline oxides' values were calculated beforehand in the DFT code, with the same PAW files. A threshold shift is the vacuum step of a blank, which is the same stack with a layer of HfO₂, less this stack's.", "check_against_measurements": "This method missed its check: for six elements, differences between mean shifts were 0.32 V off, where 0.25 was allowed and predicting no change gives 0.44. That supports a large change's direction, and not its size. The other quantities are unchecked. Measured with Al alone, in other stacks: +40 mV for each 10¹⁴/cm² (Suarez-Segovia et al., IEEE Electron Device Letters), and +0.12 V for 0.56 nm of its oxide (Zheng et al., IEEE Transactions on Electron Devices, 2022). No measured shift was compared for Lu.", "limits": "There is no silicon channel, gate metal or fixed charge, and the layer was put at the interface by hand. The potentials have no explicit long-range electrostatics. PET-MAD's energies favour large dipoles more than r²SCAN's do, so it probably exaggerates differences between layers. The slab's free faces can set its gap. The melt's height is fixed by an assumed volume for each oxide, which the added thickness mostly repeats.", "note": "This is one small glass. Its step scatters from glass to glass by 0.6 to 1.2 V, depending on the layer, so only the mean of many is a prediction. A state's shares are as the DFT code divides it among the atoms, and another division would give other shares.", "zero_of_the_shifts": "The blank only adds HfO₂ to HfO₂, which should shift nothing, yet its vacuum step lies 0.26 ± 0.05 V from that of the stack with no layer, for an unknown cause. So the zero of these shifts is unsure by about that much, and those from the blank were mostly more negative than the measured ones. This layer's mean shift is negative from the blank and positive from the stack with no layer, so the calculation doesn't show which way it moves a threshold.", "threshold_shift_of_all_cells_V": {"mean": -0.135, "standard_error": 0.084, "cells": 128, "mean_from_the_stack_with_no_layer": 0.13}, "r2SCAN": {"vacuum_step_hafnia_less_silica_eV": -2.73, "slab_gap_eV": 2.788, "highest_filled_state_shares": {"Si": 0.03, "O": 0.8, "Hf": 0.0, "Lu": 0.17, "Al": 0.0}, "lowest_empty_state_shares": {"Si": 0.0, "O": 0.38, "Hf": 0.62, "Lu": 0.0, "Al": 0.0}, "threshold_shift_V": 1.57, "largest_force_left_eV_per_angstrom": 0.078, "dopants": {"Al": {"effective_coordination_number": 4.19, "oxygen_bond_angstrom": 1.783, "share_of_its_oxygens_on_Si": 0.27, "share_of_its_oxygens_on_Hf": 0.73}, "Lu": {"effective_coordination_number": 5.08, "oxygen_bond_angstrom": 2.175, "share_of_its_oxygens_on_Si": 0.43, "share_of_its_oxygens_on_Hf": 0.62}}, "Si_O_Si_bridges": 41, "oxygens_on_one_Si": 14, "O_O_bonds": 0}, "structure_from_the_learned_potentials": {"cell_angstrom": [10.5, 10.5, 29.0], "elements": "Si Si O O Si O Si O Si Si O O O O O O Si O O Si O O Si O O O O O Si O O O O Si O O Si Si O O Si O Si Si O O Si Si O O O O O O Si O O O O O O O Si O O Si O Si Si O O Si O O O O O O Hf O Hf O O O Hf O O O O O O O Hf O O Hf O O O Hf O Hf Hf Hf Hf O Hf O Hf Hf O Hf O O O O O Hf O O Hf Hf O O Hf Hf O O O O O O O O O Hf Hf O O O Hf O Hf Hf Lu O Al Lu O O Lu O O O O O O O Al Al Lu Al O O", "tags": "01010000111000011101111001001111111001100001110001010110001110011110111022211112211121111122122211112122122121122121211221212111121112221121111211111111111111111111", "positions_angstrom": [[4.026, 0.804, 6.194], [6.325, 2.098, 12.451], [7.85, 9.579, 5.348], [7.945, 6.096, 10.032], [6.425, 9.243, 6.106], [7.815, 1.216, 8.562], [9.622, 6.257, 6.024], [5.628, 2.714, 8.842], [4.713, 7.931, 10.958], [2.524, 2.648, 10.804], [2.007, 6.259, 11.615], [0.784, 2.546, 5.504], [5.471, 4.987, 5.555], [0.204, 5.222, 5.323], [9.85, 6.064, 7.642], [5.862, 7.747, 9.763], [7.023, 2.222, 9.585], [1.306, 10.133, 9.56], [6.724, 6.075, 7.616], [6.544, 6.349, 9.237], [10.199, 4.695, 9.806], [3.609, 3.761, 10.318], [1.912, 4.91, 12.424], [9.876, 7.841, 5.677], [8.093, 5.905, 5.514], [9.173, 10.01, 14.45], [2.8, 4.302, 5.443], [1.184, 4.244, 7.516], [8.742, 4.754, 10.518], [5.272, 1.002, 13.11], [1.645, 6.275, 9.01], [2.212, 1.973, 9.359], [7.6, 8.256, 17.967], [4.681, 4.004, 9.148], [5.532, 5.213, 9.741], [3.598, 0.368, 7.728], [8.024, 10.09, 8.472], [1.839, 7.202, 10.321], [3.251, 7.98, 10.2], [4.524, 2.376, 6.038], [1.084, 0.961, 5.807], [5.212, 10.276, 5.722], [9.383, 9.387, 5.918], [10.417, 9.829, 13.402], [2.549, 0.33, 16.382], [2.89, 1.584, 11.91], [1.238, 4.073, 5.904], [2.177, 0.593, 8.517], [4.113, 4.438, 7.695], [6.494, 9.085, 13.763], [6.049, 7.687, 5.708], [0.45, 8.024, 10.515], [2.629, 0.649, 5.326], [8.877, 9.666, 9.849], [6.919, 2.16, 15.249], [6.734, 9.429, 7.708], [9.28, 9.691, 7.523], [1.032, 0.646, 7.394], [7.955, 3.489, 9.894], [1.407, 3.641, 11.555], [0.892, 5.236, 13.708], [10.432, 10.447, 5.225], [4.257, 4.004, 6.138], [7.416, 2.195, 13.684], [6.807, 1.463, 11.019], [10.468, 9.572, 10.366], [10.353, 10.287, 11.842], [0.467, 5.274, 8.536], [5.176, 9.858, 13.277], [1.059, 0.241, 14.214], [4.763, 9.348, 11.797], [6.55, 6.152, 6.021], [5.527, 9.699, 22.963], [7.993, 8.28, 21.62], [2.978, 9.823, 23.076], [10.434, 6.81, 18.41], [5.718, 3.526, 12.217], [0.252, 1.172, 21.071], [9.893, 3.071, 16.142], [0.0, 9.851, 23.119], [9.829, 1.276, 22.766], [2.249, 6.098, 19.206], [0.17, 8.019, 21.005], [9.452, 5.09, 15.194], [9.596, 4.614, 22.633], [0.974, 4.19, 16.87], [0.43, 8.307, 13.464], [3.595, 8.763, 17.822], [5.11, 6.341, 18.353], [0.28, 4.802, 20.917], [3.089, 6.48, 23.004], [8.017, 4.428, 21.449], [5.612, 1.705, 19.159], [0.592, 2.939, 22.913], [8.462, 6.306, 23.094], [6.749, 9.884, 21.393], [7.955, 2.941, 16.228], [4.276, 5.672, 15.279], [5.416, 4.969, 20.893], [7.476, 9.304, 15.415], [5.557, 1.224, 21.157], [2.542, 4.775, 15.384], [4.232, 8.162, 22.514], [1.922, 2.935, 21.387], [10.485, 0.79, 19.061], [2.745, 8.19, 21.1], [1.634, 9.886, 21.47], [6.695, 5.428, 14.811], [4.284, 0.976, 22.767], [1.857, 7.819, 17.815], [6.924, 0.667, 15.814], [9.654, 7.955, 22.671], [0.402, 6.366, 22.975], [5.533, 8.042, 20.812], [2.822, 4.728, 21.159], [7.372, 2.483, 19.861], [5.81, 1.666, 23.775], [4.087, 4.841, 19.222], [9.114, 10.001, 19.446], [8.68, 2.886, 23.475], [6.958, 6.254, 21.576], [0.58, 4.751, 18.73], [8.068, 0.796, 22.045], [1.292, 2.828, 19.294], [4.352, 4.863, 22.668], [7.628, 4.338, 19.084], [8.566, 7.556, 15.549], [5.671, 8.998, 16.528], [4.638, 0.993, 17.536], [3.508, 2.94, 22.837], [5.525, 2.988, 15.457], [6.152, 10.122, 19.434], [0.585, 8.884, 16.627], [5.58, 6.692, 22.951], [2.762, 1.072, 21.245], [1.715, 6.39, 21.406], [5.598, 4.746, 16.459], [9.383, 3.797, 18.371], [6.04, 4.219, 23.455], [3.883, 2.789, 19.551], [5.622, 8.321, 18.439], [3.553, 4.322, 17.305], [9.01, 7.969, 19.215], [6.869, 2.733, 22.535], [2.852, 2.225, 17.478], [8.963, 4.69, 12.117], [8.027, 5.929, 15.747], [2.958, 1.281, 13.935], [7.428, 5.403, 17.294], [0.088, 1.248, 17.017], [0.119, 7.189, 15.091], [5.828, 3.733, 18.334], [7.961, 6.322, 19.813], [2.61, 2.782, 15.377], [4.909, 6.801, 12.046], [3.182, 4.518, 13.334], [10.22, 2.796, 14.285], [4.079, 9.935, 14.525], [0.9, 10.484, 15.963], [9.808, 4.323, 13.569], [5.241, 5.237, 13.249], [4.175, 10.029, 16.464], [1.37, 9.971, 19.344], [1.883, 6.629, 16.259]]}, "structure_after_r2SCAN": {"cell_angstrom": [10.5, 10.5, 29.0], "elements": "Si Si O O Si O Si O Si Si O O O O O O Si O O Si O O Si O O O O O Si O O O O Si O O Si Si O O Si O Si Si O O Si Si O O O O O O Si O O O O O O O Si O O Si O Si Si O O Si O O O O O O Hf O Hf O O O Hf O O O O O O O Hf O O Hf O O O Hf O Hf Hf Hf Hf O Hf O Hf Hf O Hf O O O O O Hf O O Hf Hf O O Hf Hf O O O O O O O O O Hf Hf O O O Hf O Hf Hf Lu O Al Lu O O Lu O O O O O O O Al Al Lu Al O O", "tags": "01010000111000011101111001001111111001100001110001010110001110011110111022211112211121111122122211112122122121122121211221212111121112221121111211111111111111111111", "positions_angstrom": [[4.026, 0.804, 6.194], [6.422, 1.95, 12.399], [7.85, 9.579, 5.348], [7.959, 6.077, 10.051], [6.425, 9.243, 6.106], [7.815, 1.216, 8.562], [9.622, 6.257, 6.024], [5.628, 2.714, 8.842], [4.727, 7.901, 10.856], [2.561, 2.612, 10.73], [2.017, 6.211, 11.536], [0.784, 2.546, 5.504], [5.471, 4.987, 5.555], [0.204, 5.222, 5.323], [9.85, 6.064, 7.642], [5.876, 7.713, 9.691], [7.022, 2.211, 9.557], [1.309, 10.151, 9.576], [6.724, 6.075, 7.616], [6.574, 6.318, 9.221], [10.221, 4.694, 9.813], [3.619, 3.773, 10.306], [1.98, 4.835, 12.292], [9.876, 7.841, 5.677], [8.093, 5.905, 5.514], [9.449, 9.79, 14.527], [2.8, 4.302, 5.443], [1.184, 4.244, 7.516], [8.754, 4.719, 10.494], [5.408, 0.819, 13.071], [1.68, 6.254, 8.955], [2.21, 2.007, 9.282], [7.781, 7.82, 17.724], [4.694, 4.006, 9.134], [5.566, 5.187, 9.76], [3.598, 0.368, 7.728], [8.024, 10.09, 8.472], [1.852, 7.182, 10.258], [3.248, 7.99, 10.153], [4.524, 2.376, 6.038], [1.084, 0.961, 5.807], [5.212, 10.276, 5.722], [9.383, 9.387, 5.918], [10.545, 9.598, 13.305], [2.682, -0.096, 16.224], [2.998, 1.506, 11.764], [1.238, 4.073, 5.904], [2.177, 0.593, 8.517], [4.113, 4.438, 7.695], [6.749, 8.912, 13.53], [6.049, 7.687, 5.708], [0.452, 7.984, 10.416], [2.629, 0.649, 5.326], [8.862, 9.638, 9.839], [7.076, 1.823, 15.13], [6.734, 9.429, 7.708], [9.28, 9.691, 7.523], [1.032, 0.646, 7.394], [7.956, 3.479, 9.852], [1.416, 3.552, 11.483], [0.973, 5.047, 13.597], [10.432, 10.447, 5.225], [4.257, 4.004, 6.138], [7.573, 1.964, 13.572], [6.855, 1.374, 10.947], [10.458, 9.53, 10.308], [10.33, 10.167, 11.816], [0.467, 5.274, 8.536], [5.384, 9.659, 13.134], [1.282, -0.074, 14.031], [4.9, 9.329, 11.636], [6.55, 6.152, 6.021], [5.756, 9.234, 22.697], [8.222, 7.815, 21.354], [3.206, 9.358, 22.81], [10.619, 6.376, 18.161], [5.783, 3.367, 12.207], [0.482, 0.7, 20.809], [10.071, 2.705, 15.919], [0.229, 9.385, 22.853], [10.058, 0.811, 22.5], [2.438, 5.696, 18.988], [0.387, 7.542, 20.739], [9.595, 4.713, 15.079], [9.825, 4.148, 22.368], [1.172, 3.801, 16.634], [0.496, 8.06, 13.293], [3.798, 8.341, 17.604], [5.307, 5.911, 18.144], [0.505, 4.336, 20.672], [3.317, 6.015, 22.738], [8.246, 3.963, 21.184], [5.809, 1.271, 18.892], [0.821, 2.474, 22.647], [8.69, 5.84, 22.828], [6.977, 9.419, 21.127], [8.143, 2.514, 16.14], [4.435, 5.398, 15.145], [5.651, 4.492, 20.651], [7.645, 8.974, 15.25], [5.785, 0.759, 20.892], [2.706, 4.472, 15.204], [4.461, 7.697, 22.249], [2.151, 2.47, 21.121], [10.7, 0.333, 18.802], [2.974, 7.724, 20.834], [1.862, 9.421, 21.204], [6.838, 5.119, 14.63], [4.513, 0.511, 22.501], [2.02, 7.466, 17.634], [7.042, 0.313, 15.647], [9.883, 7.49, 22.405], [0.63, 5.9, 22.709], [5.745, 7.579, 20.554], [3.051, 4.262, 20.894], [7.606, 2.006, 19.554], [6.038, 1.201, 23.509], [4.283, 4.397, 18.991], [9.327, 9.552, 19.182], [8.908, 2.42, 23.209], [7.187, 5.789, 21.311], [0.782, 4.347, 18.479], [8.296, 0.33, 21.779], [1.504, 2.379, 19.041], [4.58, 4.398, 22.403], [7.826, 3.887, 18.816], [8.704, 7.209, 15.282], [5.844, 8.58, 16.279], [4.809, 0.564, 17.305], [3.737, 2.475, 22.572], [5.69, 2.639, 15.355], [6.359, 9.664, 19.19], [0.712, 8.516, 16.48], [5.809, 6.227, 22.685], [2.991, 0.606, 20.98], [1.944, 5.925, 21.14], [5.762, 4.417, 16.271], [9.603, 3.409, 18.143], [6.269, 3.754, 23.189], [4.092, 2.344, 19.34], [5.801, 7.893, 18.188], [3.716, 3.94, 17.105], [9.196, 7.519, 18.962], [7.098, 2.268, 22.27], [3.016, 1.821, 17.238], [8.978, 4.58, 12.089], [8.183, 5.592, 15.552], [3.145, 0.984, 13.728], [7.611, 5.012, 17.084], [0.285, 0.891, 16.808], [0.27, 6.866, 14.894], [6.002, 3.32, 18.117], [8.183, 5.861, 19.561], [2.802, 2.463, 15.153], [4.878, 6.81, 11.993], [3.278, 4.438, 13.154], [10.376, 2.496, 14.052], [4.274, 9.596, 14.353], [1.02, 10.1, 15.754], [9.94, 4.047, 13.405], [5.335, 5.168, 13.09], [4.329, 9.619, 16.243], [1.576, 9.48, 19.095], [2.044, 6.29, 16.075]]}, "run_times": ["melt and quench of 2 cells with the learned potential PET-MAD, 64 runs (164 atoms): 1,995 to 9,779 s each on 4 vCPUs (AMD EPYC, Intel Xeon).", "r²SCAN relaxation, 128 runs (164 atoms): 112 to 1,323 s each on 16 vCPUs (AMD EPYC, Intel Xeon).", "HSE06 single point, 4 runs (164 atoms): 465 to 847 s each on 16 vCPUs (AMD EPYC, Intel Xeon)."]}